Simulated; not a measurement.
{"formula": "ZrTi2NiPd3As4", "space_group": "Pm", "property": "orbital make-up of the electronic states", "method": {"name": "r²SCAN, with Löwdin's projections of the states", "program": "our DFT code", "known_error": "In our tests on 61 crystals, our DFT code and VASP agreed within 0.05 eV on a centre and 1 point on a share nine times in ten, but another choice of orbitals often changes a share by 10 to 60% of itself, and typically moves a centre by 0.1 eV, or by 0.3 for an early metal's d and 0.7 for a metal's p."}, "notes": ["Our DFT code projects the states on free atoms' orbitals, made orthogonal by Löwdin's method, and our own script averages over energy, so counts and shares are approximate.", "A shell's centre is the mean energy of the middle 80% of its filled states, over all its element's atoms, and its marks are the means around their 10% and 90% points. Its count includes its share of the bonds, so a formally empty shell has one too.", "Energies are from the Fermi level, and states are counted down to −12 eV, or −17 for Zr 4d, Ti 3d, As 4s and As 4p. A shell may have gaps between its marks, so its centre is a mean and needn't be a level. Weight in a distant band can pull a mark far out, and the centre too.", "Densities of states are of both spins, and are converged to about 5%, except beside narrow peaks and in dips. Those at the Fermi level are averaged over about 0.1 eV, so beside a steep edge they take in its tail.", "The rest of the states lies in shells that aren't named, such as most elements' outer s, or in no orbital, as between the atoms. Most metals' empty p shells aren't projected on, so their neighbours' counts and shares take in part of that weight."], "values": {"filled_shells": {"Zr 4d": {"electrons_per_atom": 3.1, "centre_eV": -3.02, "lower_mark_eV": -7.7, "upper_mark_eV": -0.7}, "Ti 3d": {"electrons_per_atom": 2.9, "centre_eV": -2.2, "lower_mark_eV": -6.0, "upper_mark_eV": -0.5}, "Ni 3d": {"electrons_per_atom": 8.9, "centre_eV": -2.06, "lower_mark_eV": -3.8, "upper_mark_eV": -0.9}, "Pd 4d": {"electrons_per_atom": 9.1, "centre_eV": -3.92, "lower_mark_eV": -5.8, "upper_mark_eV": -1.9}, "As 4s": {"electrons_per_atom": 1.6, "centre_eV": -12.1, "lower_mark_eV": -12.9, "upper_mark_eV": -7.3}, "As 4p": {"electrons_per_atom": 3.8, "centre_eV": -4.22, "lower_mark_eV": -6.4, "upper_mark_eV": -1.2}}, "states_at_the_fermi_level_per_eV_per_atom": 0.17, "mean_states_per_eV_per_atom_in_ranges_from_the_fermi_level": {"−1.5 to 0 eV": 0.6, "−0.3 to 0 eV": 0.16, "0 to 0.3 eV": 0.5, "0 to 1.5 eV": 0.76}, "shares_at_the_fermi_level_percent": {"Ti 3d": 49, "As 4p": 15, "Pd 4d": 13, "Zr 4d": 10, "Ni 3d": 9, "As 4s": 1, "the rest": 4}, "states_at_the_fermi_level_per_eV_per_atom_of_its_element": {"Zr 4d": 0.2, "Ti 3d": 0.47, "Ni 3d": 0.18, "Pd 4d": 0.08, "As 4s": 0.004, "As 4p": 0.071}}, "structure": {"cell": {"a": 6.351, "b": 3.83, "c": 7.499, "beta": 90.47}, "sites": [["Zr", "1a", 0, 0, 0], ["Ti", "1b", 0.078, 0.5, 0.3711], ["Ti", "1b", 0.5732, 0.5, 0.5085], ["Ni", "1b", 0.686, 0.5, 0.1339], ["Pd", "1a", 0.3997, 0, 0.2464], ["Pd", "1a", 0.8877, 0, 0.6258], ["Pd", "1b", 0.1706, 0.5, 0.7453], ["As", "1a", 0.3052, 0, 0.5651], ["As", "1a", 0.7904, 0, 0.3088], ["As", "1b", 0.3009, 0.5, 0.0614], ["As", "1b", 0.743, 0.5, 0.8203]], "relaxed_in": "r²SCAN", "starting_structure": "a calculated one from the Open Quantum Materials Database"}, "ground_state": {"method": "r²SCAN", "program": "our DFT code", "energy_above_hull_meV_per_atom": 31, "magnetic_order": "none"}, "notes_on_the_results": {"notes": ["Within 1.5 eV of the Fermi level the density of states, per eV and atom and averaged over about 0.1 eV, is highest (1.05) at +1.35 eV. Within 1.5 eV of the Fermi level it is lowest (0.15) at −0.05 eV."]}, "run_times": {"this_property": ["Our DFT code, r²SCAN single point with density of states (11 atoms, 270 k-points, 1,683-point k-mesh for the density of states): 79 s on 16 vCPUs (AMD EPYC)."]}}